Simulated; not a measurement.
{"property": "adsorption energy", "adsorbate": "N2O", "adsorbate_name": "nitrous oxide", "adsorbate_formula": "N2O", "surface": "bare Al(111)", "series": ["Adsorption of oxidants on bare Al(111), changing the oxidant", "Adsorption of N2O on the close-packed faces of bare metals, changing the metal"], "definition": "The energy of the slab with one adsorbate, less those of the relaxed clean slab and the free adsorbate, so that a negative one means binding. It has no zero-point, thermal or spin–orbit term.", "method": "Plane-wave PAW DFT, with a dipole correction and Gaussian smearing of 0.2 eV, extrapolated to none. r²SCAN+rVV10 relaxed the slabs at a cutoff of 570 eV with a shifted 2×2 mesh, and their energies are single points with a Γ-centred 3×3 mesh. rev-vdW-DF2 and vdW-DF2 each relaxed the lowest structure and its references again, with no search of its own (so a looser form may be lower in it) and with the slab scaled to its own lattice, at 510 eV (570 for vdW-DF2). The free adsorbate is in a box, at Γ with 0.01 eV of smearing. The DFT code's cutoffs are the middle of a smooth edge, and its single points have its search for lower electronic states. The slab's runs have no spin.", "slab": "The slab was cut from the bulk crystal, with 4 atomic layers. The lowest 2 are held at the bulk's places. Its cell has 64 Al, and one adsorbate on one side, which is 0.91 per nm².", "search": "The learned potential PET-MAD with D3 and another learned potential proposed poses from 208 starts and 24 further moves. DFT took a few steps in 13 trials, and went on to relax 5. The search was for the whole molecule, and didn't look for its reactions, whose products may lie much lower. Starts were put in contact, so a barrier may lie between the gas and a structure here.", "known_errors": "Against 16 measured energies of NH₃ and small organic molecules on Cu, Ag, Au and Pt, r²SCAN+rVV10 failed our check. It missed them by 0.22 eV on average (31% of their mean), always binding too strongly, and changes between like cases by 0.22 eV (42%). The other methods' errors in the energies were 11% in rev-vdW-DF2, 34% in vdW-DF2 and 55% in RPBE (4 cases). Against the RPA on its own structures, on Cu, Ru, Mo and TiN, r²SCAN+rVV10 bound molecules more strongly by 0.42 eV on average (44%, in 38 cases), and atoms and radicals by 0.45 eV (12%, in 17). rev-vdW-DF2 did so by 21% and 13%. In 70 random cases, two searches that were at least as thorough as this one differed by over 0.05 eV in five (by up to 1.2 eV, or about 50%), and in a sixth only one of them found a minimum with the molecule whole. So a lower structure is missed in a few per cent or more. In 25 cases, 1.3 to 2 times the area moved the energy by 0.02 eV on average (1%), and 0.19 at most. On ten metallic faces two more held layers moved CO's and O's energies by 0.06 eV on average (2%), and by 0.13 at most.", "doubts": ["Some of these results are doubtful; see the notes after them."], "adsorption_energy_eV": {"r²SCAN+rVV10": -1.4, "rev-vdW-DF2": -1.43, "vdW-DF2": -1.5}, "agreement": "The 3 functionals agree on the sign. They span 0.10 eV, or 7% of r²SCAN+rVV10's value.", "lower_product_from_another_start": {"about": "So in r²SCAN+rVV10 the whole adsorbate is at best metastable. The barrier to this wasn't calculated and may be high, and other products may lie lower.", "binding": "It is split into N2 (with no bond to the surface) and O (bonded to the surface's Al). Within the adsorbate 1 N–O bond opened.", "energy_from_the_same_zero_eV": {"r²SCAN+rVV10": -5.15, "rev-vdW-DF2": -4.92, "vdW-DF2": -5.5}}, "log10_of_the_desorption_rate_per_s": {"about": "Only an estimate, which takes the binding energy for the barrier. Its prefactor of 1e16 per second is assumed, and could be off by two or three powers of ten. Each 0.1 eV of error in the energy is about another, and r²SCAN+rVV10 mostly binds too strongly, so the true rate is probably higher, and may lie outside the range. A reaction may come first.", "150 °C": {"r²SCAN+rVV10": -1, "range_over_the_functionals": [-2, -1]}, "300 °C": {"r²SCAN+rVV10": 4, "range_over_the_functionals": [3, 4]}}, "in_r²SCAN+rVV10": {"geometry": {"about": "A bond here is a distance within 0.4 Å of the sum of two covalent radii, or 0.3 Å with H.", "binding": "1 of its N is bonded to 3 Al of the surface; its O is bonded to 1 Al of the surface.", "bonds_to_the_surface": {"adsorbate N (which had bonds to 1 N) to surface Al": {"ang": [1.95, 1.96, 2.02], "bond_index_ICOBI": [0.48, 0.47, 0.4]}, "adsorbate O (which had bonds to 1 N) to surface Al": {"ang": [1.91], "bond_index_ICOBI": [0.46]}}, "height_of_its_lowest_N_over_the_outermost_Al_ang": 1.02, "its_most_changed_bonds_free_and_adsorbed_ang": {"N–N": [[1.126, 1.341]], "N–O": [[1.179, 1.305]]}, "largest_move_in_the_slab_but_for_H_ang": {"Al": 0.39}, "shortest_distance_to_its_periodic_images_ang": 9.86}, "parts_of_the_energy_eV": {"straining_the_slab": 0.28, "straining_the_adsorbate": 4.78, "joining_the_two_in_those_shapes": -6.46}, "rVV10's_term_within_the_whole_eV": -0.17, "bader_charges_e": {"warning": "Some basins in these runs were ill defined or lay off the nuclei, so these charges are less sure than usual.", "net_on_the_adsorbate's_atoms": -2.13, "at_its_closest_bonds_before_and_after": {"adsorbate O (which had bonds to 1 N)": [-0.36, -0.79], "adsorbate N (which had bonds to 1 N)": [0.19, -1.55], "surface Al": [0.01, 0.6]}}, "dipole_of_the_free_adsorbate_debye": 0.12, "work_function_clean_and_covered_eV": [4.17, 4.54], "vibrations": {"about": "Harmonic and unscaled. The slab is fixed but for atoms bonded to the adsorbate (unless 6.5 or more times as heavy as their partner), so some modes are partly the slab's. The zero-point change is with all of it fixed. The adsorbed list has only modes with over 12% of their kinetic energy on the adsorbate. Modes against the surface are rough, and those under 100 cm⁻¹ aren't listed.", "free_per_cm": [2343, 1338, 617, 616], "adsorbed_per_cm": [1083, 996, 868, 484, 436, 373, 358, 305, 217, 199, 154, 131, 117], "change_of_zero_point_energy_on_adsorption_eV": -0.03}, "structure": {"about": "In Å, from the slab's nearest atom, with z along the outward normal.", "cell_ang": [[11.281, 0.0, 0.0], [-5.641, 9.77, 0.0], [0.0, 0.0, 24.0]], "adsorbate": ["N 0.03 1.90 0.68", "N 0.01 1.46 1.95", "O -0.02 0.16 1.91"], "nearest_atoms_of_the_slab": ["Al 0.00 0.00 0.00", "Al 1.50 2.69 -0.32", "Al -1.47 2.69 -0.32", "Al 0.01 5.13 -0.43", "Al 2.86 0.16 -0.39", "Al -2.83 0.16 -0.41", "Al 0.00 3.43 -2.63", "Al -1.42 -2.31 -0.38", "Al 1.44 -2.31 -0.36", "Al 1.41 0.99 -2.63", "Al -1.38 1.01 -2.63"]}}, "as_the_other_functionals_relaxed_it": {"rev-vdW-DF2": {"lattice_longer_by_percent": 1.3, "binding": "Its O is bonded to 1 Al of the surface; 1 of its N is bonded to 3 Al of the surface.", "bond_from_its_O_to_Al_ang": 1.92}, "vdW-DF2": {"lattice_longer_by_percent": 2.6, "binding": "Its O is bonded to 1 Al of the surface; 1 of its N is bonded to 2 Al of the surface. Within the slab 6 Al–Al bonds opened.", "bond_from_its_O_to_Al_ang": 1.87}}, "orbital_levels_from_the_vacuum_eV": {"about": "An empty level within 1.2 eV of the vacuum is left out.", "r²SCAN+rVV10": {"free_adsorbate": {"highest_filled": -8.64, "lowest_empty": -1.22}}}, "notes_on_the_results": {"doubts": ["In vdW-DF2 the adsorbate moved the slab otherwise than in r²SCAN+rVV10, by up to 1.2 Å."]}, "runs_below": "They are those on the slab with its adsorbate, and any that ran out of memory. The references' had like inputs, and are left out with their warnings. The first steps were stopped after six on purpose, which the DFT code can call a failure.", "run_times": ["relaxations with a learned potential, and not DFT (67 atoms): 28 s on one shared H100.", "search for poses with the learned potential PET-MAD-S 1.6.0 and D3 (67 atoms): 466 s on 16 vCPUs (Intel Xeon).", "r²SCAN+rVV10 first steps from several poses in the DFT code, 4 runs (67 atoms): 173 to 442 s each on 8 vCPUs (AMD EPYC, Intel Xeon).", "r²SCAN+rVV10 relaxation, 5 runs (67 atoms): 35 to 202 s each on 8 vCPUs (AMD EPYC, Intel Xeon).", "r²SCAN+rVV10 forces at displaced structures, for vibrations, in the DFT code (67 atoms): 1,434 s on 8 vCPUs (Intel Xeon).", "r²SCAN+rVV10 single point, 2 runs (67 atoms): 33 to 304 s each on 8 vCPUs (AMD EPYC, Intel Xeon).", "rev-vdW-DF2 relaxation, 2 runs (67 atoms): 159 to 279 s each on 8 vCPUs (Intel Xeon).", "rev-vdW-DF2 single point, 2 runs (67 atoms): 77 to 99 s each on 8 vCPUs (Intel Xeon).", "vdW-DF2 relaxation, 2 runs (67 atoms): 159 to 508 s each on 8 vCPUs (Intel Xeon).", "vdW-DF2 single point, 2 runs (67 atoms): 30 to 33 s each on 8 vCPUs (AMD EPYC)."]}